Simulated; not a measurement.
{"formula": "Na2LiCrCl6", "space_group": "R3", "property": "relaxed structure and formation energy", "method": {"name": "r²SCAN+U (U = 1 eV on Cr)", "program": "dft", "known_error": "On oxides and halides with a U in our tests, it missed measured formation enthalpies by 0.03 eV per atom and volumes by 1% on average. Its competing phases and elements may have used any of our builds. Put on one zero, their energies agreed within 0.13 meV per atom in nine of ten, but about one magnetic run in fifty ended in another state."}, "notes": ["A learned potential took the relaxation's first steps, and DFT finished it. No distortion of lower symmetry was looked for, except any that an order of spins or orbitals brings, so the crystal may be unstable against one.", "The hull is built from a list of measured and predicted phases of these elements, in the same method. Most of those were relaxed by a learned potential and then loosely by DFT, which in a few left the potential's cell as it was.", "The energies of the metals with a U, and of O₂, F₂ and Cl₂, each have a shift that is fitted to measured formation enthalpies.", "A label such as Na1 counts that element's sites, in the structure's order.", "The formation energy is relative to bcc Na, bcc Li, Cr's fitted energy and Cl₂'s fitted energy.", "Our list of phases has no other structure of this formula, so none was compared.", "In our tests on five chlorides and bromides, the gap in r²SCAN with a U was up to 1.5 eV too narrow.", "r²SCAN+U can choose the wrong magnetic order, or give one to a crystal that really has none."], "caution": "Some of these results are doubtful; see the notes after them.", "values": {"formation_energy_eV_per_atom": -1.788, "energy_above_hull_meV_per_atom": 27, "band_gap_eV": 2.8, "gap_is_direct": true, "least_direct_gap_eV": 2.8, "density_g_per_cm3": 2.43, "volume_Å3_per_atom": 21.74, "magnetic_order": "ferromagnetic", "kind_of_order_is_decided_in_this_method": false, "net_moment_μB_per_formula_unit": 3.0, "dimensions_of_bonding": 3, "is_polar": true, "nearest_neighbours_Å": {"Cr–Cl": 2.36, "Li–Cl": 2.49, "Na–Cl": 2.74}, "neighbours": {"Na1": "6 Cl (3 at 2.74 and 3 at 2.83 Å) [NaCl₆ octahedron, angles 74 to 110°]", "Na2": "6 Cl (3 at 2.74 and 3 at 2.88 Å) [NaCl₆ octahedron, angles 70 to 112°]", "Li": "6 Cl (3 at 2.49 and 3 at 2.76 Å) [LiCl₆ octahedron, uneven bonds, angles 84 to 99°]", "Cr": "6 Cl (3 at 2.36 and 3 at 2.38 Å) [CrCl₆ octahedron]", "Cl1": "1 Cr at 2.36 Å, 2 Na at 2.74 and 2.83 Å and 1 Li at 2.76 Å", "Cl2": "1 Cr at 2.38 Å, 1 Li at 2.49 Å and 2 Na at 2.74 and 2.88 Å"}, "shortest_distances_of_other_pairs_Å": {"Na–Cr": 3.57, "Na–Li": 3.63}, "lowest_mixture_of_other_formulas": [{"formula": "NaCl", "space_group": "Fm-3m", "share_of_atoms": 0.4, "formation_energy_eV_per_atom": -2.086, "structure_is_from": "the Materials Project"}, {"formula": "CrCl3", "space_group": "R-3", "share_of_atoms": 0.32, "formation_energy_eV_per_atom": -1.42, "structure_is_from": "the Materials Project"}, {"formula": "Li5CrCl8", "space_group": "Cmmm", "share_of_atoms": 0.28, "formation_energy_eV_per_atom": -1.88, "structure_is_from": "the Materials Project"}], "energy_above_that_mixture_meV_per_atom": 27}, "structure": {"cell": {"a": 6.636, "c": 17.102}, "sites": [["Na", "3a", 0, 0, 0], ["Na", "3a", 0, 0, 0.4896], ["Li", "3a", 0, 0, 0.2123], ["Cr", "3a", 0, 0, 0.6981], ["Cl", "9b", 0.0159, 0.4031, 0.4424], ["Cl", "9b", 0.0688, 0.7108, 0.2818]], "relaxed_in": "r²SCAN+U (U = 1 eV on Cr)", "before_relaxation": {"source": "a calculated one from the Alexandria database", "space_group": "R3", "cell": {"a": 6.704, "c": 17.276}, "sites": [["Na", "3a", 0, 0, 0], ["Na", "3a", 0, 0, 0.4886], ["Li", "3a", 0, 0, 0.2164], ["Cr", "3a", 0, 0, 0.6984], ["Cl", "9b", 0.0188, 0.4066, 0.442], ["Cl", "9b", 0.0716, 0.7115, 0.2825]]}}, "notes_on_the_results": {"notes": ["The lowest orders that were compared lie within 1 meV per magnetic atom of each other, so in this method the crystal would order only below about 10 K, if at all, unless other pairs of spins couple more strongly.", "Through its 6 Cl, Na1 shares a face with 1 Li, edges with 3 Cr, and corners with 6 Na (Na–Cl–Na 114 to 121°) and 3 Li. Through its 6 Cl, Na2 shares a face with 1 Cr, edges with 3 Li, and corners with 6 Na (Na–Cl–Na 114 to 121°) and 3 Cr. Through its 6 Cl, Li shares a face with 1 Na, edges with 3 Na, and corners with 3 Na and 6 Cr. Through its 6 Cl, Cr shares a face with 1 Na, edges with 3 Na, and corners with 3 Na and 6 Li.", "The magnetic order is undecided, since the lowest states are too close to rank with confidence.", "The gap depends on the order: in r²SCAN+U and on the same k-points, another state, with opposed spins and no net moment, has a gap that is 0.09 eV wider.", "Occupations of the d shells' natural orbitals, out of 1 for each spin, with U = 1 eV on Cr: Cr, majority 0.99, 0.98 × 2, 0.37 × 2 and minority 0.25 × 2, 0.08 × 3.", "The band gap is direct, at the zone-boundary point k = (0, 0.5, 1). Both edges of the gap belong to the majority spin. Here k is in the reciprocal axes of the conventional cell."]}, "run_times": {"relaxation_and_ground_state": ["The learned potential PET-OMat, first guess at the structure, which DFT may not use (10 atoms): 7 s on 4 vCPUs (AMD EPYC).", "r²SCAN+U single point, 7 runs: from 8 s (10 atoms, 3×3×3 k-mesh, light settings) to 28 s (20 atoms, 16 k-points, spin-polarised, light settings) on 4 vCPUs (Intel Xeon), summing to 2.0 min.", "r²SCAN+U single point, 2 runs (spin-polarised): 15 s (10 atoms, 6×6×6 k-mesh) and 44 s (20 atoms, 108 k-points) on 16 vCPUs (Intel Xeon).", "r²SCAN+U relaxation (10 atoms, 50 k-points, spin-polarised, 6 steps): 12 s on 16 vCPUs (Intel Xeon).", "r²SCAN+U single point with band energies, 2 runs (10 atoms, 6×6×6 k-mesh, spin-polarised): 13 s (bands at 7 k-points) and 21 s (bands at 69 k-points) on 16 vCPUs (Intel Xeon).", "Together these used 36 vCPU-minutes."]}}